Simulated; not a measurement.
{"formula": "Sc6RhCu5", "space_group": "Cmmm", "property": "optical response and colour of a metal", "method": {"name": "r²SCAN", "program": "dft", "known_error": "In our tests on 21 metals, its reflectance near 633 nm missed the measured one by 4 percentage points in the median, but by 19 to 28 in copper, TiN and AuAl₂, and in an earlier test by 38 in VN."}, "notes": ["The spectrum is that of independent particles, without local fields or spin–orbit coupling. The free electrons' damping isn't calculated, but taken as 0.1 eV. The transitions between bands are smeared by 0.1 eV, and their lifetimes, which would smooth peaks and dips, are left out.", "A reflectance is a flat surface's at normal incidence, and the colour is that of its mirror reflection in daylight. They and ε are means over polarisations. The film is free-standing and has that mean ε, and the sunlight is AM1.5G. The sphere is far smaller than the wavelength, and a value for a range is a mean over photon energy. The dip is the lowest clear local minimum from 390 to 750 nm, and its place is only rough.", "r²SCAN puts the filled d bands of Cu too high, so any transitions from them begin too low, in a true metal by some tenths of an eV.", "The lowest plasmon is taken as the first energy at which ε₁ rises through zero with an ε₂ under 2, or under 5 if that zero is sharp. The strongest peak of energy loss can lie far higher. Over 8 eV ε₁ often grazes zero, so the plasmon can be many eV wide, and another zero could have counted. Its energy hasn't been tested against measurement."], "values": {"unscreened_plasma_energy_of_free_electrons_eV": 4.55, "least_unscreened_plasma_energy_over_polarisations_eV": 4.25, "polarisation_of_plasmon_and_onset": "along c", "lowest_plasmon_eV": 12.93, "interband_onset_eV": null, "reflectance_percent": {"450 nm": 30, "550 nm": 38, "633 nm": 51, "650 nm": 53}, "permittivity_at_633_nm": {"ε1": -3.6, "ε2": 7.3}, "dip_in_reflectance": {"wavelength_nm": 480, "reflectance_percent": 29}, "interband_ε2": {"0.5 eV": 78, "0.75 eV": 27, "1 eV": 14, "1.25 eV": 11, "1.5 eV": 9.2, "2 eV": 6.9, "3 eV": 8.2, "5 eV": 9.4}, "plasmonic_quality_−ε1/ε2_at_633_nm": 0.5, "colour_CIELAB": {"L*": 69, "a*": 8, "b*": 12, "C*": 15}, "sunlight_absorbed_by_an_opaque_piece_percent": 40, "daylight_through_a_10_nm_film_percent": 52, "width_of_hyperbolic_range_eV": 0.0, "absorption_of_a_small_sphere_in_water_um2_per_um3": {"400 to 700 nm": 26, "700 to 1350 nm": 7.9}, "mean_interband_ε2_from_800_to_2500_nm": 22}, "structure": {"cell": {"a": 4.58, "b": 13.767, "c": 6.433}, "sites": [["Sc", "4k", 0, 0, 0.2485], ["Sc", "8n", 0, 0.3342, 0.2498], ["Rh", "2b", 0.5, 0, 0], ["Cu", "2c", 0.5, 0, 0.5], ["Cu", "4i", 0, 0.166, 0], ["Cu", "4j", 0, 0.1644, 0.5]], "relaxed_in": "r²SCAN", "starting_structure": "a calculated one from the Alexandria database"}, "ground_state": {"method": "r²SCAN", "program": "dft", "energy_above_hull_meV_per_atom": 3, "magnetic_order": "none"}, "notes_on_the_results": {"notes": ["The free electrons' plasma energy is 4.55 eV (4.5 along a, 4.2 along b and 4.9 along c). The plasmon is given for light polarised along c, where the crystal conducts best. That polarisation's ε₁ first rises through zero at 2.34 eV, but with an ε₂ of 5.9 that is too damped to count as a plasmon. The lowest zero that is sharp, or has little loss, is the plasmon at 12.93 eV.", "Up to 8 eV, the mean ε₂ of the transitions between bands has a local peak of 10 at 4.3 eV. For light polarised along c, the ε₂ of the transitions between bands is already over 1 at 0.3 eV, the lowest energy that is looked at, so no onset is given. A clear window, in which it stays under 1 just above the plasmon, is looked for only where the plasmon lies under 5 eV.", "At 633 nm, depending on the polarisation, it reflects 49% along a, 52% along b and 51% along c, a contrast of 2 points by the unrounded values.", "Between 0.5 and 5 eV, a small sphere of it in water absorbs with its most prominent peak at 2.15 eV, where its cross-section for each volume is 32 μm² per μm³ and ε is −1.7 + 6.3i. By 5 eV that cross-section has risen further, to 51. The sphere's plasmon needs ε₁ near −3.5 and a small ε₂.", "From 5.25 eV to 5.46 eV, ε₁ is negative for one polarisation and positive for another, and that is the widest of several such stretches. But to count as hyperbolic it has to be larger in size than ε₂ in both, and no such range is 0.05 eV wide. Within that stretch it comes nearest at 5.36 eV, where ε is −0.39 + 8.9i along a, −0.31 + 9.3i along b and 0.36 + 9.0i along c."]}, "run_times": {"this_property": ["r²SCAN single point with independent-particle optics (12 atoms, 320 k-points, 80-point k-mesh for the optics, 187 bands, k·p interpolation between the k-points): 2.4 min on 4 vCPUs (AMD EPYC)."]}}